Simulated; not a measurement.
{"formula": "NbMo2Te2Se4", "space_group": "P3m1", "property": "magnetic ground state among collinear orders", "method": {"name": "r²SCAN+rVV10", "program": "dft", "known_error": "On metals with no moment on V to Ni or in an f shell in our tests, it told rightly whether a magnet has a net moment or is an antiferromagnet in 4 of 7, gave moments to 7 of 18 that have no magnetic order, and made weak magnets' moments several times too large. Its competing phases and elements may have used any of our builds. Put on one zero, their energies agreed within 0.13 meV per atom in nine of ten, but about one magnetic run in fifty ended in another state."}, "notes": ["The moments are spins alone, and a site's is that within a sphere whose radius is about 0.4 of its atom's shortest bond.", "A label such as Te1 counts that element's sites, in the structure's order.", "The values with spin–orbit coupling rest on a further run, with no atom moved and the spins started along c. All the others leave it out.", "The polarisation is averaged over about 0.1 eV.", "r²SCAN+rVV10 can give a metal moments that are too large, or that the real one lacks, and can choose the wrong order."], "caution": "Some of these results are doubtful; see the notes after them.", "structure": {"cell": {"a": 3.385, "c": 21.088}, "sites": [["Nb", "1a", 0, 0, 0], ["Mo", "1a", 0, 0, 0.361], ["Mo", "1b", "1/3", "2/3", 0.668], ["Te", "1b", "1/3", "2/3", 0.094], ["Te", "1b", "1/3", "2/3", 0.906], ["Se", "1a", 0, 0, 0.5906], ["Se", "1a", 0, 0, 0.7454], ["Se", "1b", "1/3", "2/3", 0.2836], ["Se", "1b", "1/3", "2/3", 0.4383]], "relaxed_in": "r²SCAN+rVV10", "starting_structure": "a calculated one from the Alexandria database"}, "values": {"magnetic_order": "ferromagnetic", "kind_of_order_is_decided_in_this_method": false, "net_moment_μB_per_formula_unit": 0.85, "magnetisation_T": 0.047, "site_moments_μB": {"Nb": 0.36, "Te1": 0.09, "Te2": 0.09}, "spin_polarisation_at_fermi_level_percent": 19, "with_spin_orbit": {"sizes_of_spin_moments_μB": {"Nb": 0.34}, "net_spin_moment_μB_per_formula_unit": 0.84}, "without_it_on_the_same_k_points": {"sizes_of_spin_moments_μB": {"Nb": 0.38}, "net_spin_moment_μB_per_formula_unit": 0.91}, "list_of_orders": [{"order": "spins opposed in none of the Nb–Nb pairs at 5.86 Å and all at 21.09 Å", "energy_meV_per_magnetic_atom": 0.0}, {"order": "parallel spins", "energy_meV_per_magnetic_atom": 0}, {"order": "spins opposed in none of the Nb–Nb pairs at 5.86 Å and half at 21.09 Å", "energy_meV_per_magnetic_atom": 0.0}, {"order": "spins opposed in all of the Nb–Nb pairs at 5.86 Å and none at 21.09 Å (0.3 μB on only half of the Nb)", "energy_meV_per_magnetic_atom": 35}]}, "ground_state": {"method": "r²SCAN+rVV10", "program": "dft", "energy_above_hull_meV_per_atom": 81}, "notes_on_the_results": {"notes": ["By their coarse meshes of k-points, the list's energies can be several meV off.", "The magnetic order is undecided, since the lowest states are too close to rank with confidence. One of them has opposed spins and no net moment, and the values are for another.", "This is the lowest state found from seven collinear starts. The list's distances and energies, per Nb, are from rougher runs with fewer k-points, on the structure relaxed from parallel spins. With the full k-points, and relaxed only where that promised a gain, the best other state lies within 0.1 meV per Nb of it. The list leaves out the state without moments, which lies at +54.", "It isn't a half-metal: the majority spin has a gap of 0.43 eV, but the Fermi level lies 0.09 eV below it."]}}